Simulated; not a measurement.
{"formula": "C9H8O2S", "space_group": "P2_1", "property": "electric field gradients and quadrupole couplings", "method": {"name": "r²SCAN+rVV10", "program": "dft", "known_error": "In our tests on 74 crystals, 83 quadrupole couplings of various elements lay typically 10% from the measured ones, and within 25% four times in five, though small ones can be far off."}, "notes": ["The gradients are for atoms at rest. Vzz is the tensor's principal value of largest size. A coupling is the size of eQVzz/h, for the isotope's tabulated quadrupole moment Q (Stone, IAEA, INDC(NDS)-0833, 2021). A site's number counts its element's sites in the structure's order.", "Our tests had no ²H. Where water or a CH₃, NH₃ or NH₄ group turns, a measured coupling is an average, and can be far smaller.", "The remaining notes are on the crystal's structure and ground state.", "In a crystal of molecules, the gap in r²SCAN+rVV10 was typically 35 to 45% narrower than by G₀W₀ in our tests."], "caution": "Some of these results are doubtful; see the notes after them.", "structure": {"cell": {"a": 5.947, "b": 9.203, "c": 7.728, "beta": 108.58}, "sites": [["C", "2a", 0.0356, 0, 0.4929], ["C", "2a", 0.0626, 0.7053, 0.1723], ["C", "2a", 0.1102, 0.1794, 0.2881], ["C", "2a", 0.1218, 0.6552, 0.8307], ["C", "2a", 0.1865, 0.0987, 0.4504], ["C", "2a", 0.1931, 0.4787, 0.6253], ["C", "2a", 0.2648, 0.283, 0.2508], ["C", "2a", 0.2714, 0.5558, 0.7881], ["C", "2a", 0.3977, 0.3716, 0.2215], ["H", "2a", 0.0778, 0.588, 0.1908], ["H", "2a", 0.0966, 0.9398, 0.62], ["H", "2a", 0.1214, 0.2374, 0.8922], ["H", "2a", 0.139, 0.7622, 0.3017], ["H", "2a", 0.3107, 0.4014, 0.5925], ["H", "2a", 0.3638, 0.1168, 0.5434], ["H", "2a", 0.4494, 0.54, 0.8808], ["H", "2a", 0.5075, 0.4513, 0.1879], ["O", "2a", 0.2045, 0.9093, 0.9926], ["O", "2a", 0.4765, 0.7051, 0.1268], ["S", "2a", 0.2369, 0.7559, 0.0362]], "relaxed_in": "r²SCAN+rVV10", "starting_structure": "a measured one from the Crystallography Open Database"}, "values": {"sites": {"C1": {"Vzz_1e21_V_per_m2": 3.36, "asymmetry": 0.07}, "C2": {"Vzz_1e21_V_per_m2": 2.29, "asymmetry": 0.25}, "C3": {"Vzz_1e21_V_per_m2": 1.9, "asymmetry": 0.82}, "C4": {"Vzz_1e21_V_per_m2": -1.95, "asymmetry": 0.05}, "C5": {"Vzz_1e21_V_per_m2": 2.91, "asymmetry": 0.28}, "C6": {"Vzz_1e21_V_per_m2": 3.18, "asymmetry": 0.03}, "C7": {"Vzz_1e21_V_per_m2": -2.26, "asymmetry": 0.03}, "C8": {"Vzz_1e21_V_per_m2": 3.56, "asymmetry": 0.29}, "C9": {"Vzz_1e21_V_per_m2": -2.69, "asymmetry": 0.15}, "H1": {"Vzz_1e21_V_per_m2": 2.73, "asymmetry": 0.06, "isotope": "2H", "quadrupole_coupling_size_MHz": 0.189, "highest_NQR_line_MHz": 0.144}, "H2": {"Vzz_1e21_V_per_m2": 2.83, "asymmetry": 0.06, "isotope": "2H", "quadrupole_coupling_size_MHz": 0.196, "highest_NQR_line_MHz": 0.15}, "H3": {"Vzz_1e21_V_per_m2": 2.71, "asymmetry": 0.03, "isotope": "2H", "quadrupole_coupling_size_MHz": 0.187, "highest_NQR_line_MHz": 0.142}, "H4": {"Vzz_1e21_V_per_m2": 2.77, "asymmetry": 0.04, "isotope": "2H", "quadrupole_coupling_size_MHz": 0.192, "highest_NQR_line_MHz": 0.146}, "H5": {"Vzz_1e21_V_per_m2": 2.88, "asymmetry": 0.06, "isotope": "2H", "quadrupole_coupling_size_MHz": 0.199, "highest_NQR_line_MHz": 0.152}, "H6": {"Vzz_1e21_V_per_m2": 2.84, "asymmetry": 0.08, "isotope": "2H", "quadrupole_coupling_size_MHz": 0.196, "highest_NQR_line_MHz": 0.151}, "H7": {"Vzz_1e21_V_per_m2": 2.76, "asymmetry": 0.05, "isotope": "2H", "quadrupole_coupling_size_MHz": 0.191, "highest_NQR_line_MHz": 0.145}, "H8": {"Vzz_1e21_V_per_m2": 3.08, "asymmetry": 0.02, "isotope": "2H", "quadrupole_coupling_size_MHz": 0.213, "highest_NQR_line_MHz": 0.161}, "O1": {"Vzz_1e21_V_per_m2": 12.2, "asymmetry": 0.12, "Vzz_axis": "towards a neighbouring S", "isotope": "17O", "quadrupole_coupling_size_MHz": 7.55, "highest_NQR_line_MHz": 2.26}, "O2": {"Vzz_1e21_V_per_m2": 12.3, "asymmetry": 0.13, "Vzz_axis": "towards a neighbouring S", "isotope": "17O", "quadrupole_coupling_size_MHz": 7.62, "highest_NQR_line_MHz": 2.28}, "S": {"Vzz_1e21_V_per_m2": -2.04, "asymmetry": 0.12, "isotope": "33S", "quadrupole_coupling_size_MHz": 3.43, "highest_NQR_line_MHz": 1.72}}}, "ground_state": {"method": "r²SCAN+rVV10", "program": "dft", "energy_above_hull_meV_per_atom": 309, "magnetic_order": "none"}, "notes_on_the_results": {"notes": ["By Löwdin's projections, O1's p orbital along the axis of Vzz holds 1.45 electrons, and the two across it 1.76 each on average; O2's p orbital along the axis of Vzz holds 1.45 electrons, and the two across it 1.76 each on average. These counts move charge from anions to cations, so they compare only between sites with like neighbours, and to about 0.03 electron. In our tests such counts followed large changes of a gradient, but not always those of about 10%.", "Where the asymmetry is near 1, Vzz's sign and axis say little.", "The remaining notes are on the crystal's structure and ground state.", "Its volume ends 8% smaller than in the measured structure from which it began. The calculation leaves out thermal and zero-point expansion."]}, "run_times": {"this_property": ["r²SCAN+rVV10 single point with electric field gradients (40 atoms, 96 k-points): 22 s on 16 vCPUs (Intel Xeon).", "r²SCAN+rVV10 single point (40 atoms, 96 k-points): 29 s on 16 vCPUs (AMD EPYC).", "Together these used 14 vCPU-minutes."]}}